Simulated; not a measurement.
{"formula": "ZrPdGa2", "space_group": "P4/mmm", "property": "optical response and colour of a metal", "method": {"name": "r²SCAN", "program": "dft", "known_error": "In our tests on 21 metals, its reflectance near 633 nm missed the measured one by 4 percentage points in the median, but by 19 to 28 in copper, TiN and AuAl₂, and in an earlier test by 38 in VN."}, "notes": ["The spectrum is that of independent particles, without local fields or spin–orbit coupling. The free electrons' damping isn't calculated, but taken as 0.1 eV. The transitions between bands are smeared by 0.1 eV, and their lifetimes, which would smooth peaks and dips, are left out.", "A reflectance is a flat surface's at normal incidence, and the colour is that of its mirror reflection in daylight. They and ε are means over polarisations. The film is free-standing and has that mean ε, and the sunlight is AM1.5G. The sphere is far smaller than the wavelength, and a value for a range is a mean over photon energy. The dip is the lowest clear local minimum from 390 to 750 nm, and its place is only rough.", "The lowest plasmon is taken as the first energy at which ε₁ rises through zero with an ε₂ under 2, or under 5 if that zero is sharp. The strongest peak of energy loss can lie far higher. Over 8 eV ε₁ often grazes zero, so the plasmon can be many eV wide, and another zero could have counted. Its energy hasn't been tested against measurement."], "caution": "The crystal's structure or ground state is in some doubt; see the notes after the results.", "structure": {"cell": {"a": 4.075, "c": 4.03}, "sites": [["Zr", "1a", 0, 0, 0], ["Pd", "1c", 0.5, 0.5, 0], ["Ga", "2e", 0, 0.5, 0.5]], "relaxed_in": "r²SCAN", "starting_structure": "a calculated one from the Alexandria database"}, "values": {"unscreened_plasma_energy_of_free_electrons_eV": 5.55, "least_unscreened_plasma_energy_over_polarisations_eV": 5.04, "polarisation_of_plasmon_and_onset": "across c", "lowest_plasmon_eV": 14.84, "interband_onset_eV": null, "reflectance_percent": {"450 nm": 46, "550 nm": 47, "633 nm": 52, "650 nm": 52}, "permittivity_at_633_nm": {"ε1": -0.82, "ε2": 16}, "dip_in_reflectance": {"wavelength_nm": 490, "reflectance_percent": 42}, "interband_ε2": {"0.5 eV": 32, "0.75 eV": 43, "1 eV": 29, "1.25 eV": 21, "1.5 eV": 18, "2 eV": 15, "3 eV": 15, "5 eV": 10}, "plasmonic_quality_−ε1/ε2_at_633_nm": 0.05, "colour_CIELAB": {"L*": 74, "a*": 4, "b*": 2, "C*": 5}, "sunlight_absorbed_by_an_opaque_piece_percent": 42, "daylight_through_a_10_nm_film_percent": 31, "width_of_hyperbolic_range_eV": 0.0, "absorption_of_a_small_sphere_in_water_um2_per_um3": {"400 to 700 nm": 15, "700 to 1350 nm": 6.4}, "mean_interband_ε2_from_800_to_2500_nm": 29}, "ground_state": {"method": "r²SCAN", "program": "dft", "energy_above_hull_meV_per_atom": 99, "magnetic_order": "none"}, "notes_on_the_results": {"notes": ["The free electrons' plasma energy is 5.55 eV (5.8 across c and 5.0 along c). The plasmon is given for light polarised across c, where the crystal conducts best. That polarisation's ε₁ first rises through zero at 2.34 eV, but with an ε₂ of 14 that is too damped to count as a plasmon. The lowest zero that is sharp, or has little loss, is the plasmon at 14.84 eV.", "Up to 8 eV, the mean ε₂ of the transitions between bands has local peaks of 43 at 0.7 eV and 16 at 2.9 eV. For light polarised across c, the ε₂ of the transitions between bands is already over 1 at 0.3 eV, the lowest energy that is looked at, so no onset is given. A clear window, in which it stays under 1 just above the plasmon, is looked for only where the plasmon lies under 5 eV.", "At 633 nm, by axis, ε is −2.5 + 16i across c and 2.6 + 16i along c. Depending on the polarisation, it reflects 53% across c and 48% along c, a contrast of 6 points by the unrounded values.", "The absorption of a small sphere of it in water has no strong, clear peak between 0.5 and 5 eV, but rises to 51 μm² per μm³ by 5 eV. The sphere's plasmon needs ε₁ near −3.5 and a small ε₂.", "From 1.28 eV to 2.34 eV, ε₁ is negative for one polarisation and positive for another, and that is the widest of several such stretches. But to count as hyperbolic it has to be larger in size than ε₂ in both, and no such range is 0.05 eV wide. Within that stretch it comes nearest at 1.58 eV, where ε is −7.8 + 17i across c and 4.2 + 18i along c.", "The remaining notes are on the crystal's structure and ground state.", "The crystal lies 99 meV per atom above another structure of this formula, one from Alexandria in space group Pnma."]}, "run_times": {"this_property": ["r²SCAN single point with independent-particle optics (4 atoms, 864 k-points, 61 bands, k·p interpolation between the k-points): 63 s on 4 vCPUs (Intel Xeon)."]}}